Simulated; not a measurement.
{"formula": "Rh2VGa", "space_group": "I4/mmm", "property": "magnetic moments under pressure", "method": {"name": "r²SCAN, from cells of slightly less and more volume with the shape and atoms relaxed, at 0 K", "program": "dft", "known_error": "In our tests of r²SCAN on three strongly magnetic metals, the net moment's fall with pressure was within 12% of the measured one in two of them, but three times too small in YFe₂, and in 29 crystals whose d ln m/d ln V was 1 or more, another meta-GGA found no magnetic order in half, and typically differed by a factor of two in the rest."}, "notes": ["The remaining notes are on the crystal's structure and ground state.", "r²SCAN can give a metal moments that are too large, or that the real one lacks, and can choose the wrong order."], "caution": "The crystal's structure or ground state is in some doubt; see the notes after the results.", "structure": {"cell": {"a": 3.952, "c": 6.948}, "sites": [["Rh", "4d", 0, 0.5, 0.25], ["V", "2a", 0, 0, 0], ["Ga", "2b", 0, 0, 0.5]], "relaxed_in": "r²SCAN", "starting_structure": "a calculated one from the Open Quantum Materials Database"}, "values": {"log_moment_slope_with_log_volume": 3.64, "hydrostatic_bulk_modulus_GPa": 227}, "ground_state": {"method": "r²SCAN", "program": "dft", "energy_above_hull_meV_per_atom": 0, "magnetic_order": "ferromagnetic"}, "notes_on_the_results": {"notes": ["With 2% less and more volume (steps of 0.02 in ln V), and the shape and atoms relaxed, in the same magnetic order, the pressure changes by +4.77 and −4.33 GPa, which is a bulk modulus of 227 GPa. Each 1% of volume changes a by 0.36% and c by 0.28%.", "The integral of the spin density's size, which is 0.18 μB per atom, changes by −6.82% when squeezed and by +7.74% when stretched, so d ln m/d ln V is 3.64. The net moment changes by −0.010 and +0.008 μB per formula unit.", "The remaining notes are on the crystal's structure and ground state.", "Learned potentials relaxed some other structures of this formula and put them higher, and DFT didn't calculate them, so one may still be lower.", "In its magnetic order, a distortion shifts atoms by up to 0.01 Å, which is averaged out in the structure that is given."]}, "run_times": {"this_property": ["r²SCAN relaxation in a fixed cell, 5 runs (16 atoms, 400 k-points, spin-polarised): from 29 s (1 step) to 43 s (3 steps) on 16 vCPUs (AMD EPYC), summing to 3.2 min."]}}